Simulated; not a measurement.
{"formula": "Hf2Co3Al", "space_group": "P6_3/mmc", "property": "Bader charges", "method": {"name": "r²SCAN, with Bader's analysis of the density", "program": "our DFT code", "known_error": "In our tests on over 100 crystals, our DFT code's and VASP's mean charges of an element differed by 0.01 e in the median, and by about 0.3 e at most, in perchlorates, where our DFT code's match a calculation with all the electrons."}, "notes": ["A Bader charge is not an oxidation state: in a salt it's usually smaller, and in an alloy it also counts how the atoms share the space.", "Our own script averages the atoms' charges, and gives any maximum of the density on a bond between two like atoms of a non-metal or metalloid to those atoms.", "Electrons between the atoms, as in an electride, count as an atom's unless the density has a maximum there.", "The values leave out spin–orbit coupling.", "The remaining notes are on the crystal's structure and ground state.", "r²SCAN puts the magnetic metals Cr, Fe and Co too low in energy beside many of their compounds, so one that has been made can seem unstable, most of all where that element is among its competing phases."], "caution": "The crystal's structure or ground state is in some doubt; see the notes after the results.", "structure": {"cell": {"a": 5.029, "c": 7.593}, "sites": [["Hf", "4f", "1/3", "2/3", 0.0599], ["Co", "6h", 0.8279, 0.6558, 0.25], ["Al", "2a", 0, 0, 0]], "relaxed_in": "r²SCAN", "starting_structure": "a calculated one from the Alexandria database"}, "values": {"mean_charges_e": {"Hf": 1.38, "Co": -1.42, "Al": 1.48}, "mean_basin_volumes_Å3": {"Hf": 13.7, "Co": 16.2, "Al": 7.2}}, "ground_state": {"method": "r²SCAN", "program": "our DFT code", "energy_above_hull_meV_per_atom": 141, "magnetic_order": "antiferromagnetic", "kind_of_order_is_decided_in_this_method": false}, "notes_on_the_results": {"notes": ["The remaining notes are on the crystal's structure and ground state.", "The magnetic order is undecided, since the lowest states are too close to rank with confidence. DFT often gives a metal weak moments that the real one lacks, so this one's may not be real."]}, "run_times": {"this_property": ["Our DFT code, r²SCAN single point with Bader charges (24 atoms, 350 k-points, spin-polarised): 2.4 min on 16 vCPUs (AMD EPYC)."]}}